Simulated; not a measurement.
{"formula": "ZnRhF5", "space_group": "C2/c", "property": "point defect", "of": {"defect": "interstitial Zn"}, "method": {"name": "HSE06 supercell at one k-point, with the atoms held where r²SCAN left them after a search in PBEsol, and corrected for its size", "program": "VASP 6.6.1, with our DFT code for the band gap and the permittivities, and pydefect 0.10.1 for the correction"}, "notes": ["Charges from +2 to 0 were calculated, in a supercell of 70 atoms whose images lie 9.7 Å apart. There, at one mean-value k-point, away from Γ, VASP relaxed nine defect structures with PBEsol, and then, with r²SCAN, the best at each charge that the defect held. A relaxation stops, often at its first step in the second functional, once it is predicted to gain under 4 meV more in the first or 8 meV in the second, and that gain is counted. One that runs out of steps may have up to 50 meV left. The size correction (after Kumagai and Oba) uses a static permittivity of 5.1 to 12.5 by axis.", "Each charge's spin was chosen at a k-point that splits degenerate levels, and in PBEsol unless another came close there, so a higher one may be the true one. Only its likeliest places were calculated, so a lower one may have been missed. Only the nearest neighbours are listed, so longer bonds may be left out.", "In such a compound of Rh, HSE06's gap may be too wide as well as too narrow, and the levels' depths err with it.", "The remaining notes are on the crystal's structure and ground state.", "In our tests on compounds of Rh, Ir, Pd, Pt or Au with oxygen or a halogen, the gap in r²SCAN was typically 30 to 50% narrower than HSE06's, which may itself be too wide."], "caution": "Some of these results are doubtful; see the notes after them.", "values": {"host_band_gap_eV": 3.23, "stable_charges": [2, 1, 0], "further_charges_may_be_stable": true, "transition_levels": [{"charges": "+2/+1", "above_valence_band_eV": 2.38, "below_conduction_band_eV": 0.85}, {"charges": "+1/0", "above_valence_band_eV": null, "below_conduction_band_eV": null}]}, "structure": {"cell": {"a": 8.333, "b": 6.293, "c": 7.351, "beta": 114.21}, "sites": [["Zn", "4e", 0, 0.4811, 0.25], ["Rh", "4a", 0, 0, 0], ["F", "4e", 0, 0.1179, 0.25], ["F", "8f", -0.035, 0.3059, 0.5337], ["F", "8f", 0.2482, 0.5662, 0.8546]], "relaxed_in": "r²SCAN", "starting_structure": "a calculated one from the Alexandria database"}, "ground_state": {"method": "r²SCAN", "program": "our DFT code", "energy_above_hull_meV_per_atom": 71, "magnetic_order": "none"}, "notes_on_the_results": {"notes": ["VASP then ran HSE06 on two of the defect's structures and on the perfect cell, with the atoms held. Those are the states that were stable in r²SCAN or might become so, and the hybrid hasn't tested any other charge. The valence-band top is the perfect cell's highest level, moved by r²SCAN's step from its k-point to the true top, and the gap of 3.2 eV is HSE06's by our DFT code.", "As the Fermi level rises through the gap, the defect's charge goes from +2 to +1, then 0. (+2/+1) lies 2.38 eV above the valence-band top and 0.85 eV below the conduction-band bottom. (+1/0) isn't settled: at a charge of 0, a further electron may well be held like the one before it, but this method can't show by how much. It isn't known whether the defect can turn negative.", "Counting from the valence-band top, the study from r²SCAN's energies, in the same gap, has (+2/+1) at 1.90 eV; (+1/0) not settled. That study's energy at a charge of +1 isn't plain r²SCAN's, whose self-interaction tends to spread a carrier. The trapped electron's energy is taken from its orbital, as calculated in the same structure without that carrier.", "At a charge of +2, it has 5 F at 1.89 to 2.16 Å, and one Zn atom has moved 2.0 Å away from it. At a charge of +1, with one unpaired electron and 80% of the atoms' spin on one Rh, it has 5 F at 1.90 to 2.16 Å, and one Zn atom has moved 2.0 Å away from it.", "At a charge of +1, HSE06 leaves a force of 1.0 eV/Å, net of any in the perfect cell, on an atom, so that state might gain up to some tenths of an eV by relaxing. With self-interaction taken out, the study in r²SCAN traps an electron 1.33 eV from the conduction-band bottom, at a charge of +1. Methods can differ by half an eV or more on such a carrier, even on one structure.", "The remaining notes are on the crystal's structure and ground state.", "The crystal's relaxation moved far from the starting structure."], "on_the_method": {"known_error": "This sort of defect wasn't checked systematically, but donors' levels deeper than 0.1 eV were 0.3 eV from measured ones on average, and anion vacancies' 0.5 eV."}}, "run_times": {"this_property": ["Our DFT code, r²SCAN single point (14 atoms, 63 k-points): 5 s on 4 vCPUs (AMD EPYC).", "Our DFT code, HSE06 single point with band energies (14 atoms, 98 k-points, bands at 2 k-points): 72 s on 16 vCPUs (Intel Xeon).", "Our DFT code, r²SCAN single point with band energies (14 atoms, 128 k-points, bands at 4 k-points): 7 s on 4 vCPUs (AMD EPYC).", "Our DFT code, r²SCAN DFPT Γ-point phonons, permittivity and Born charges with their ground state (14 atoms, 147 k-points, further k-points of its own for the field's response): 86 s on 16 vCPUs (Intel Xeon).", "pydefect, finite-size charge corrections, 17 runs: 2 to 4 s each on 4 vCPUs, summing to 46 s.", "Its runs, timed or not, include those on the perfect crystal, and the semilocal search for the defect's structures."]}}